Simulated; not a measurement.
{"material": "amorphous Si₀.₆Sr₀.₄O₀.₉₇N₀.₄₂ on InGaSb₂", "family": "amorphous insulators on silicon, germanium and other cubic channels", "design": {"channel": "InGaSb2", "host": "Si", "guest": "Sr", "share": 0.4, "nitrogen": 0.3}, "what": "band alignment of amorphous Si₀.₆Sr₀.₄O₀.₉₇N₀.₄₂ and InGaSb₂(001), as the mean of 10 stacks", "method": "A stack is periodic, with two abrupt interfaces on InGaSb₂(001), and has no native oxide, interlayer, hydrogen or fixed charge. Both of the channel's faces end in Ga and In. The insulator has just enough extra anions to take the electrons of the faces' cut bonds. The channel is an unstrained, ordered cell of eight atoms, and not a random alloy. The insulator was melted and quenched between the faces by the learned potential PET-MAD, with every mass set to 25 u, under restraints that keep the channel whole, its back bonds free of anions, the anions apart and the film unpolarised. Then r²SCAN relaxed it for up to about eight steps at one k-point, with the channel's inner planes held, and lined up the two sides by the potentials at their atoms. The insulator's edges are medians over 6 cells of the glass alone, which PET-MAD quenched and r²SCAN relaxed. They are from PBE0 with 1/ε∞ of exact exchange, in one snapshot of PET-MAD's zero-point and 300 K vibrations. The channel's edges are HSE06's at r²SCAN's lattice, with the valence edge raised as spin–orbit coupling raises r²SCAN's. The code is our DFT code, but for the channel's lattice and spin–orbit shift and the glass's ε∞, which are VASP's. The optical permittivity is from r²SCAN in VASP.", "check_against_measurements": {"summary": "This method failed its check, against internal photoemission from one group on 12 channels and photoemission from seven groups on silicon. Between channels, a change in the insulator's conduction edge over the channel's valence edge was 0.68 eV off (root mean square), where 0.5 was allowed and predicting no change gives 0.70. A change of insulator was 0.69 eV off for electrons, against 0.64, and 0.87 for holes, against 0.92. Without silica, both were about twice as far off as predicting no change. Against internal photoemission, the conduction edges of insulators other than silica lay 0.5 eV too low on silicon, on average, and 0.5 eV too high on germanium. Barriers for holes were 0.7 eV too high on average, and Al₂O₃'s and HfO₂'s on silicon 0.9 to 2.3 eV too high. Nine of the alloy channels weren't compared, SiGe among them. The channel's gap, which the barrier for electrons subtracts, is unchecked, as are the density, the permittivity and the bonds.", "properties": {}}, "caveats": ["The potential feels no long-range field, and it sets where the ions near the interface end up, and so the interface's dipole. Melting eight pairs again in r²SCAN moved their mean barriers by up to 0.7 eV, and the standard errors leave that out.", "A stack has a gap if r²SCAN gives it over 0.3 eV at its one k-point. The others are averaged in, and the mean is unsound if they are the majority.", "By our own rule, a cell is partly crystallised if its cations' strongest Bragg peak is over half a perfect crystal's. Glassy ones have 0.15 to 0.4 of it, and some lie between.", "The hybrid's gaps of these glasses can miss those of real films by about 2 eV either way. Silica's is 9.9 eV against a measured 8.9 (Afanas'ev and Stesmans, 2000)."], "caution": "Some of these results are doubtful; see the notes after them.", "percent_of_stacks_with_a_gap": 60.0, "channel_gap_ev": 0.12, "values": {"electron_barrier_ev": 3.339, "hole_barrier_ev": 2.367, "insulator_gap_ev": 5.826, "density_g_cm3": 3.364, "optical_permittivity": 2.892}, "standard_errors_of_sampling": {"electron_barrier_ev": 0.124, "hole_barrier_ev": 0.15, "insulator_gap_ev": 0.176, "density_g_cm3": 0.047, "optical_permittivity": 0.04}, "standard_deviation_between_stacks_ev": 0.176, "with_the_glass_edges_from": {"r2scan": {"electron_barrier_ev": 2.619, "hole_barrier_ev": 0.854}, "hse06": {"electron_barrier_ev": 2.861, "hole_barrier_ev": 1.49}, "dielectric_dependent_pbe0_at_rest": {"electron_barrier_ev": 3.463, "hole_barrier_ev": 2.351}}, "partly_crystallised_but_counted_with_the_rest": {"stacks": "0 of 10", "cells_of_the_glass": "0 of 6"}, "definitions": "The barrier for holes is the channel's valence edge less the insulator's, and that for electrons is the insulator's conduction edge less the channel's. By our own rule, the glass's valence edge passes over one filled level for every 20 anions, which in oxides usually puts it 0.2 to 0.7 eV under the highest, and with nitrogen can put it further. Its conduction edge passes over up to as many empty levels that are spread over fewer than ten atoms.", "notes_on_the_results": {"caveats": ["The channel has next to no gap in this calculation, and any that the real one has would lower the barrier for electrons."]}, "run_times": ["r²SCAN and HSE06 on the channel's crystal in our DFT code (8 atoms): 296 s on 16 vCPUs (Intel Xeon).", "melt, quench and vibrations of the glass with PET-MAD, 6 runs (115 atoms): 3,086 to 3,284 s each on 4 vCPUs (AMD EPYC).", "r²SCAN relaxation of the glass in our DFT code, 6 runs (115 atoms): 226 to 850 s each on 16 vCPUs (AMD EPYC, Intel Xeon).", "levels of the glass in our DFT code, once with HSE06 and twice with dielectric-dependent PBE0, 6 runs (115 atoms): 249 to 459 s each on 16 vCPUs (AMD EPYC, Intel Xeon).", "melt and quench of the insulator on the channel with PET-MAD, 10 runs (285 atoms): 802 to 4,012 s each on 16 vCPUs (AMD EPYC, Intel Xeon).", "r²SCAN relaxation of the stack in our DFT code, 10 runs (285 atoms): 461 to 1,709 s each on 16 vCPUs (AMD EPYC, Intel Xeon)."]}